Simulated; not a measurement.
{"step": "CH3C(C)CH3* → CH3C(C)CH2* + H*", "face": "Ru(10-11)", "about": "Part of a network of reactions for the thermal atomic layer deposition of Ru on itself. The slab was cut from the crystal at rev-vdW-DF2's lattice (a = 2.711, c = 4.276 Å), and is 6.5 Å thick, with its lowest 50% of atoms held. In rev-vdW-DF2 its surface energy is 10% above that of the lowest face that was tried, (0001). In rev-vdW-DF2's tests of this slab with Cl, CO and an adatom, a finer k-mesh than the energies' moved an energy of adsorption by up to 0.02 eV (1.0%), a wider cell (where the site was the same) by 0.008 eV (0.4%), and more held layers by 0.09 eV (4.8%), where the percentages are of those energies' mean size.", "method": "Plane-wave PAW DFT in our DFT code. rev-vdW-DF2 made the structures and vibrations, from starts that learned potentials proposed, and r²SCAN+rVV10, optB88-vdW and RPBE are single points on those structures. optB88-vdW is close kin to rev-vdW-DF2, so their agreement shows little, and RPBE has no dispersion, so it binds large fragments too weakly. A star marks what is adsorbed. Each fragment is alone in its cell on a clean face, where a film that grows is crowded and rough. Energies are electronic, with no zero-point energy unless they say so. The slab is Ru56, with its lowest 28 atoms held, in a cell of 0.93 nm² by 22.5 Å, with a dipole correction. Its k-mesh is 2×2 shifted for structures and 3×3 for energies, which are extrapolated from a Gaussian smearing of 0.2 eV. Each energy had a search for lower electronic states. rev-vdW-DF2's also tested for a magnet, and the other methods have spin only where it found one. Wavenumbers are with the slab held still, so by the reduced mass the stretch of a bond to one of its atoms is too low, by up to about half where that atom is much the lighter. Reactants and products are each at their lowest found, and apart, from runs that aren't among those timed here. Atoms count as bonded within 1.22 times the sum of their covalent radii plus 0.1 Å, and hollows of different stacking aren't told apart.", "search": "The learned potential PET-MAD began 18 scans and 40 guesses with the bonds half made, and refined the lowest, which it also tried at 24 other places. Another learned potential climbed from 32 copies of the lowest tops. DFT tried 4 of the lowest paths, and a lower one may exist. Moves between sites and conformers are taken to be faster than the step. One calculator jumped between all these structures, which is the likely cause of any warning on its trajectory's energy.", "known_errors": ["Against 15 barriers of small molecules on Ru, Rh, Ir and NiAl, derived from measurements (three are those of functionals that match molecular beams, one of them RPBE), the mean absolute error was 0.41 eV (46% of the mean size) in rev-vdW-DF2, 0.50 (55%) in r²SCAN+rVV10, 0.35 (39%) in optB88-vdW and 0.16 (18%) in RPBE. On average rev-vdW-DF2 put the 7 from the gas 0.56 eV (77%) too low, the 5 splittings on the surface 0.29 eV (31%) too low and the 3 recombinations 0.28 eV (22%) too high. In rev-vdW-DF2, 29 differences between them of over 0.2 eV (0.87 on average) were 58% off, and 86% had the right sign. So rev-vdW-DF2 missed our pass mark (0.2 eV and 25%, with differences under 50% off and 85% right in sign). RPBE met it. Trends between faces are barely tested. No measured case had a halogen, a precursor or a large ligand, or was on Mo or a silicide.", "A random 162 steps were searched again on PET-MAD alone, about three times as hard and from another seed. In rev-vdW-DF2 its top was over 0.1 eV lower (about 14% of a typical barrier) in 24, and that much higher in 11. Only 10 of the lower ones were converged saddles that lead to the products, and those were at most 0.5 eV lower.", "As a test of the program alone, VASP made r²SCAN+rVV10 single points on the same structures for 1099 steps of smaller fragments without spin. Its barriers differed from our DFT code's by a mean 0.004 eV (0.6% of their mean size), and by at most 0.03."], "outcome": "The top is a saddle that was converged on DFT's forces, with a negative curvature along its mode. DFT relaxations from its two sides gave the structures before and after it. Those could stop at 0.05 eV/Å, so either may be a shelf and no true minimum.", "top_above_the_reactants_eV": {"rev-vdW-DF2": 0.28, "r²SCAN+rVV10": 0.23, "optB88-vdW": 0.38, "RPBE": 0.43, "range": "0.20 eV, 61% of their mean size (0.15 eV without RPBE)"}, "reaction_energy_eV": {"rev-vdW-DF2": -0.5, "r²SCAN+rVV10": -0.67, "optB88-vdW": -0.34, "RPBE": -0.21, "range": "0.46 eV, 107% of their mean size (0.33 eV without RPBE)", "signs": "agree"}, "rates": {"about": "By transition-state theory, at kT/h over the highest in free energy of the top and the two sides, with no tunnelling, diffusion or count of equivalent paths. Where two fragments meet, a constant is per site, and is to be multiplied by both coverages. The adsorbate's atoms vibrate harmonically on a rigid slab, with imaginary modes and those under 50 cm⁻¹ raised to that, which understates the entropy of what is loosely bound.", "°C": [200, 300, 400], "forward": {"rev-vdW-DF2_zero_point_change_to_the_top_eV": -0.12, "rev-vdW-DF2_prefactor_over_the_top_at_300_°C_per_s": "1.7e+12", "log10_rate_constant_per_s": {"rev-vdW-DF2": [10.5, 10.8, 11.0], "r²SCAN+rVV10": [11.0, 11.2, 11.4], "optB88-vdW": [9.4, 9.9, 10.3], "RPBE": [8.9, 9.5, 10.0], "range": [2.1, 1.7, 1.4], "range_without_RPBE": [1.6, 1.3, 1.1]}}, "backward": {"rev-vdW-DF2_zero_point_change_to_the_top_eV": 0.03, "rev-vdW-DF2_prefactor_over_the_top_at_300_°C_per_s": "1.2e+13", "log10_rate_constant_per_s": {"rev-vdW-DF2": [4.3, 5.9, 7.0], "r²SCAN+rVV10": [3.1, 4.9, 6.2], "optB88-vdW": [5.1, 6.5, 7.5], "RPBE": [6.0, 7.3, 8.2], "range": [2.9, 2.4, 2.0], "range_without_RPBE": [2.0, 1.6, 1.3]}}}, "in_rev-vdW-DF2": {"apart": {"CH3C(C)CH3*": "C to 4 Ru; C to 1 Ru", "CH3C(C)CH2*": "C to 4 Ru; C to 1 Ru; C to 2 Ru", "H*": "H to 3 Ru"}, "along_the_path": {"before": {"eV_against_the_top_on_the_structures_mesh": -0.09, "parting_C3–H5_Å": 1.18, "bonded": "C to 4 Ru; C to 1 Ru (×2); H to 1 Ru"}, "top": {"eV_against_the_top_on_the_structures_mesh": 0.0, "parting_C3–H5_Å": 1.46, "bonded": "C to 4 Ru; C to 1 Ru (×2); H to 1 Ru"}, "after": {"eV_against_the_top_on_the_structures_mesh": -0.58, "parting_C3–H5_Å": 2.5, "bonded": "C to 4 Ru; C to 1 Ru (×2); H to 3 Ru"}}, "at_the_top": {"bonds_to_the_slab_Å": {"C1–Ru(s)": [2.05, 2.08, 2.18, 2.4], "C2–Ru(s)": [2.21], "C3–Ru(s)": [2.26], "H5–Ru(s)": [1.74]}, "own_bonds_Å": {"C1–C2": 1.44, "C2–C3": 1.47, "C2–C7": 1.51}, "bader_charge_e": -0.57, "bader_charges_e": {"C1": -0.55, "C2": -0.06, "C3": -0.11, "C7": 0.02}, "work_function_eV": {"clean": 5.2, "with_it": 4.35}, "d_band_centre_of_the_bonded_atoms_when_clean_eV": -1.38, "largest_move_of_a_slab_atom_Å": 0.22, "wavenumbers_cm-1": "815i 106 124 166 207 244 338 348 379 450 530 593 828 898 970 996 1060 1088 1218 1295 1347 1409 1413 1420 1648 2915 2978 2986 3008 3062", "structure_Å": "C1 0.00 0.00 0.96; C2 -0.27 0.91 2.04; C3 -1.67 1.15 2.39; H4 -2.33 0.28 2.49; H5 -2.48 1.89 1.43; H6 -1.82 1.90 3.18; C7 0.80 1.56 2.89; H8 1.79 1.49 2.43; H9 0.84 1.03 3.86; H10 0.57 2.61 3.09; Ru(s) 1.35 1.54 -0.28; Ru(s) 1.32 -1.13 -0.19; Ru(s) -1.28 1.59 0.21; Ru(s) -1.33 -1.26 0.03"}}, "run_times": ["a search for a fragment's poses with the learned potential PET-MAD (66 atoms): 385 s on 16 vCPUs (Intel Xeon).", "a search for a step's saddles with the learned potential PET-MAD (66 atoms): 346 s on 16 vCPUs (AMD EPYC).", "rev-vdW-DF2 search for a saddle and its ends in our DFT code, with the learned potential PET-MAD choosing the steps, 2 runs (66 atoms): 357 to 546 s each on 16 vCPUs (AMD EPYC).", "rev-vdW-DF2 relaxation of a slab in our DFT code (56 atoms): 27 s on 16 vCPUs (AMD EPYC).", "rev-vdW-DF2 single point on a slab in our DFT code, with a search for lower electronic states, 3 runs (56 to 66 atoms): 19 to 218 s each on 16 vCPUs (AMD EPYC).", "r²SCAN+rVV10 single point on a slab in our DFT code, with a search for lower electronic states, 2 runs (56 to 66 atoms): 134 to 283 s each on 16 vCPUs (AMD EPYC, Intel Xeon).", "optB88-vdW single point on a slab in our DFT code, with a search for lower electronic states, 2 runs (56 to 66 atoms): 45 to 225 s each on 16 vCPUs (AMD EPYC, Intel Xeon).", "RPBE single point on a slab in our DFT code, with a search for lower electronic states, 2 runs (56 to 66 atoms): 30 to 65 s each on 16 vCPUs (AMD EPYC, Intel Xeon).", "searches for saddles and their ends with a learned potential, and not DFT (66 atoms): 16 s on one shared H100.", "rev-vdW-DF2 force constants of an adsorbate by finite differences in our DFT code, 2 runs (66 atoms): 283 to 384 s each on 16 vCPUs (AMD EPYC, Intel Xeon)."]}